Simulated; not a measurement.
{"property": "migration barrier of a dopant or an impurity", "host": "Al", "host_structure": "fcc", "guest": "B", "defect": "interstitial B", "definition": "The highest point of the lowest path that was found on which the guest can travel without end in at least one direction, counted from the defect's lowest form (a form is a relaxed local minimum). As for diffusion in equilibrium, the path needn't pass through that form, though a guest that starts there has to get out of it first. The guest may take a host atom's site while that atom stays beside it (within 3.3 Å for the lowest form, unless the path has a lower one, and about 4.7 Å on the way). It leaves out the energy to form the defect, and any trapping at others.", "method": "Plane-wave PAW DFT in our DFT code, on the host's r²SCAN lattice, with the supercell fixed and all atoms free. Forms were relaxed from many starts and joined by climbing-image elastic bands, in r²SCAN at 420 eV, in 108 sites with 3×3×3 k-points. In all it took 7 relaxations and 5 bands in r²SCAN. r²SCAN's barrier is from single points on the deciding structures, at 520 eV with 6×6×6 k-points. It has no spin polarisation. There is no zero-point, thermal, spin–orbit or added dispersion term.", "known_errors": "r²SCAN missed 13 measured barriers of H, C, N and O in elemental metals by 0.18 eV on average (at worst 0.60 too high). No compound was checked. The search can miss a lower form or path. A second one, with other random starts and twice the effort, moved 3 of 97 barriers by over 0.1 eV. VASP, on the same structures, came within 0.02 eV of 18 r²SCAN barriers of closed-shell defects in hosts with a gap, on average, and 0.11 at worst.", "migration_barrier_eV": {"r2SCAN": 1.02}, "r2SCAN_barrier_is_for_travel": "in all three dimensions", "directions": {"about": "These are r²SCAN's as relaxed, and those by extent count from form A. Directions and planes are in the conventional cell, and stand for their equivalents, which together may span more dimensions than one path does. All but the lowest had a lighter search, and so are upper bounds.", "r2SCAN_barriers_by_extent_of_travel_eV": {"in all three dimensions": 0.98}}, "path": {"about": "Structures and energies here are r²SCAN's as relaxed, before the final single points, and energies count from form A. A letter stands for all of a form's copies by symmetry, and a hop may be taken either way. Up to five of the lowest forms are listed, with those on the path. Other atoms than those named may lie well off their sites.", "forms": {"A": {"r2SCAN_energy_eV": 0.0, "is": "B between the sites. Nearest to the guest are 6 Al at 2.12 Å."}}, "hops": [{"hop": 1, "between": ["A", "A"], "largest_moves": "B by 2.8 Å", "r2SCAN_energies_along_it_eV": [0.0, 0.22, 0.79, 0.98, 0.86, 0.5, 0.14, 0.0], "is_the_highest": true}], "a_sequence_of_hops_that_repeats": [1], "at_the_highest_saddle": "Nearest to the guest are 2 Al at 1.97 Å and 4 Al at 2.30 Å."}, "r2SCAN_as_relaxed_by_sites_in_the_supercell_eV": {"108": 0.98}, "structures": {"about": "The cells are the host's r²SCAN ones. The atoms are those within 4.5 Å of the guest, in Å from it, as r²SCAN relaxed them. The saddle needn't lie beside the lowest form.", "space_group": "Fm-3m (225)", "conventional_cell_ang": [[3.992, 0.0, 0.0], [0.0, 3.992, 0.0], [0.0, 0.0, 3.992]], "supercell_ang": [[0.0, 0.0, 11.975], [11.975, 0.0, 0.0], [0.0, 11.975, 0.0]], "lowest_form": ["B 0.00 0.00 0.00", "Al 0.00 2.12 0.00", "Al 2.12 0.00 0.00", "Al 0.00 0.00 2.12", "Al 0.00 0.00 -2.12", "Al -2.12 0.00 0.00", "Al 0.00 -2.12 0.00", "Al 2.03 2.02 -2.03", "Al 2.02 2.02 2.03", "Al -2.03 2.02 -2.03", "Al -2.03 2.02 2.03", "Al 2.02 -2.03 -2.03", "Al 2.02 -2.03 2.03", "Al -2.03 -2.03 -2.03", "Al -2.03 -2.03 2.03", "Al 2.01 3.99 0.00", "Al 4.00 2.00 0.00", "Al 0.00 3.99 -2.01", "Al 0.00 4.00 2.01", "Al 4.00 0.00 -2.01", "Al 0.00 2.00 -4.00", "Al 4.00 0.00 2.01", "Al -2.01 3.99 0.00", "Al 2.01 0.00 -4.00", "Al 0.00 2.00 4.00", "Al 2.00 0.00 4.00", "Al 4.00 -2.01 0.00", "Al -4.00 2.00 0.00", "Al -2.01 0.00 -4.00", "Al -4.00 0.00 -2.01", "Al 0.00 -2.01 -4.00", "Al -2.01 0.00 4.00", "Al 2.00 -4.00 0.00", "Al 0.00 -2.01 4.00", "Al -4.00 0.00 2.01", "Al 0.00 -4.00 -2.01", "Al 0.00 -4.00 2.01", "Al -4.00 -2.01 0.00", "Al -2.01 -4.00 0.00"], "highest_saddle": ["B 0.00 0.00 0.00", "Al -1.39 1.39 0.00", "Al 1.39 -1.39 0.00", "Al 0.97 0.97 1.85", "Al -0.97 -0.97 1.85", "Al 0.97 0.97 -1.85", "Al -0.97 -0.97 -1.85", "Al 0.97 3.04 0.00", "Al 3.04 0.97 0.00", "Al -3.04 -0.97 0.00", "Al -0.97 -3.04 0.00", "Al -3.07 1.02 2.04", "Al -1.02 3.07 2.04", "Al -1.02 3.07 -2.04", "Al 3.07 -1.02 -2.04", "Al 3.07 -1.02 2.04", "Al -3.07 1.02 -2.04", "Al 1.02 -3.07 2.04", "Al 1.02 -3.07 -2.04", "Al -0.99 0.99 3.94", "Al -0.99 0.99 -3.94", "Al 0.99 -0.99 3.94", "Al 0.99 -0.99 -3.94", "Al -3.17 3.17 0.00", "Al 3.17 -3.17 0.00"]}, "warnings_in_any_run_including_those_set_aside": {"cutoff_below_recommended": "The cutoff of 420 eV is below the recommended 500 eV."}, "run_times": ["a stretch of the search, which is many r²SCAN relaxations and elastic bands, in our DFT code (109 atoms): 3,782 s on 16 vCPUs (AMD EPYC).", "r²SCAN single point, at the higher cutoff and on the finer mesh, in our DFT code, 2 runs (109 atoms): 362 to 456 s each on 16 vCPUs (AMD EPYC)."]}